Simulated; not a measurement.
{"formula": "Ca3Mg4In4", "space_group": "Immm", "property": "phonon-limited electrical resistivity", "method": {"name": "Harmonic phonons and their coupling to the electrons by linear response in r²SCAN, without spin–orbit coupling, and then the Boltzmann equation, whose result our own script scales to the converged plasma energy", "program": "dft", "known_error": "In our tests it gave 0.35 to 1.6 times the measured resistivities of 37 compounds, and typically 0.85 times."}, "notes": ["Ca and Mg are ordered here on sites with like surroundings, over which a real sample may mix them at random. The resistivity is the ordered model's. Scattering by disorder is left out, and can far outweigh the phonons', so the disordered alloy's may be many times higher.", "The mesh of phonons stands for a supercell 14 Å wide. The electrons' smearing of 0.4 eV, with which the phonons were calculated, can hide a weak charge-density wave. For the sums over the Fermi surface, the phonons and their coupling were interpolated onto a much denser mesh.", "The resistivity that is given without an axis is the inverse of the conductivity's mean over directions, the mean free path is a mean too, and the plasma energy a root mean square.", "In our tests on 20 superconductors, λ in r²SCAN was typically 1.5 times the value inferred from experiment."], "values": {"resistivity_300K_microohm_cm": 33, "resistivity_by_axis_300K_microohm_cm": {"a": 26, "b": 37, "c": 41}, "resistivity_rise_300K_percent_per_K": 0.35, "resistivity_77K_microohm_cm": 6.6, "resistivity_of_8nm_wire_along_best_of_three_axes_300K_microohm_cm": 39, "current_weighted_mean_free_path_300K_nm": 6.9, "drude_lifetime_300K_fs": 10, "electronic_thermal_conductivity_by_wiedemann_franz_300K_W_per_m_K": 22, "plasma_energy_eV": 3.8, "plasma_energy_by_axis_eV": {"a": 4.5, "b": 3.4, "c": 3.3}, "root_mean_square_fermi_speed_1e6_m_per_s": 0.53, "states_of_both_spins_at_fermi_level_per_eV_per_atom": 0.53, "electron_phonon_coupling_lambda": 0.42, "transport_electron_phonon_coupling": 0.45, "phonon_energy_below_which_half_of_the_transport_coupling_lies_meV": 8.3, "phonon_energy_below_which_half_of_the_resistivity_at_77K_lies_meV": 7.1}, "structure": {"cell": {"a": 4.682, "b": 8.065, "c": 15.754}, "sites": [["Ca", "2a", 0, 0, 0], ["Ca", "4j", 0.5, 0, 0.3778], ["Mg", "8l", 0, 0.3081, 0.3262], ["In", "4h", 0, 0.1852, 0.5], ["In", "4i", 0, 0, 0.222]], "relaxed_in": "r²SCAN", "starting_structure": "a calculated one from the Alexandria database"}, "ground_state": {"method": "r²SCAN", "program": "dft", "energy_above_hull_meV_per_atom": 19, "magnetic_order": "none"}, "notes_on_the_results": {"notes": ["In μΩ cm, the resistivity is 1207 times the transport coupling, λ_tr, over the square of the plasma energy in eV, times 0.98 for how fully 300 K excites the phonons, and times 0.90 for the rest: the current favours the states that scatter least, and the bands change within kT of the Fermi level. The rise with temperature and the value at 77 K are by Ziman's formula, which at 77 K lay 10 to 80% above the full Boltzmann equation in our tests.", "The wire is a square one along a, the best of three directions at right angles, whose walls scatter every electron diffusely. Wires in other directions may differ: in our two tests on cubic metals, they gave up to 7% more in NiAl, and about twice as much in ReO₃.", "The mean free path isn't scaled to the converged plasma energy, and its convergence with the mesh for the Fermi surface wasn't checked. With an eighth of the points on the mesh for the Fermi surface, the resistivity comes out within 1%, and the wire's differs by under 1%. The density of states on the mesh for the Fermi surface is 4% above the converged one, so λ is probably about as much too high. The figure that is given for the states at the Fermi level is the converged one, and not the mesh's. The phonons' own mesh wasn't refined. The phonons were calculated directly at none of the wavevectors that would double the primitive cell, so an instability there could be missed."]}, "run_times": {"this_property": ["r²SCAN single point, 2 runs (11 atoms): 15 s (45 k-points) and 45 s (288 k-points) on 4 vCPUs (Intel Xeon).", "r²SCAN relaxation (11 atoms, 135 k-points, 4 steps): 7 s on 16 vCPUs (Intel Xeon).", "r²SCAN DFPT electron–phonon coupling with its ground state, Boltzmann resistivity and Eliashberg equations (11 atoms, 72 k-points, 9-point q-mesh, 1,944-point fine k- and q-mesh): 44 min on 60 vCPUs (Intel Xeon).", "Together these used 44 vCPU-hours."]}}